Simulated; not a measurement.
{"formula": "SrTaO2N", "space_group": "Cc", "property": "band gap under pressure", "method": {"name": "r²SCAN, from cells of slightly less and more volume with the shape and atoms relaxed, at 0 K", "program": "dft", "known_error": "In our tests of r²SCAN on nine mostly stiff crystals without moments, the gap's dE/d ln V was on average 1.0 eV from the measured one and its dE/dP 7 meV per GPa, though a soft crystal's error per GPa can be many times that."}, "notes": ["The slopes leave out spin–orbit coupling, which can change them.", "The remaining notes are on the crystal's structure and ground state.", "The gap in r²SCAN is typically 20 to 30% too narrow, by our tests."], "caution": "Some of these results are doubtful; see the notes after them.", "values": {"gap_slope_with_pressure_meV_per_GPa": null, "gap_slope_with_log_volume_eV": null, "least_direct_gap_slope_with_log_volume_eV": null, "hydrostatic_bulk_modulus_GPa": 160}, "structure": {"cell": {"a": 8.088, "b": 8.171, "c": 7.943, "beta": 90.11}, "sites": [["Sr", "4a", 0, 0.0032, 0], ["Sr", "4a", 0.0132, 0.4965, 0.4959], ["Ta", "4a", 0.247, 0.2464, 0.7477], ["Ta", "4a", 0.2635, 0.2361, 0.2453], ["O", "4a", 0.0186, 0.2619, 0.2043], ["O", "4a", 0.2301, 0.2594, 0.4925], ["O", "4a", 0.2748, 0.4955, 0.7422], ["O", "4a", 0.3022, 0.2564, 0.9928], ["N", "4a", 0.0144, 0.2518, 0.7762], ["N", "4a", 0.2607, 0.0016, 0.2427]], "relaxed_in": "r²SCAN", "starting_structure": "a calculated one from the Open Quantum Materials Database"}, "ground_state": {"method": "r²SCAN", "program": "dft", "energy_above_hull_meV_per_atom": 0, "band_gap_eV": 1.65, "band_gap_with_spin_orbit_eV": 1.56, "magnetic_order": "none"}, "notes_on_the_results": {"notes": ["With 2% less and more volume (steps of 0.02 in ln V), and the shape and atoms relaxed, the pressure changes by +3.43 and −2.97 GPa, which is a bulk modulus of 160 GPa. Each 1% of volume changes a by 0.48%, b by 0.23% and c by 0.28%, and the angles too.", "The r²SCAN gap changes by −80 meV when squeezed and by +64 meV when stretched. Those make no single slope. The squeezed side alone gives a dE/d ln V of 4.00 eV and the stretched side 3.20, and neither counts as a result.", "The least direct gap changes by −86 meV when squeezed and by +68 meV when stretched. Those make no single slope. The squeezed side alone gives a dE/d ln V of 4.28 eV and the stretched side 3.40, and neither counts as a result.", "The remaining notes are on the crystal's structure and ground state.", "The crystal's relaxation began in space group P1 with 20 atoms in the primitive cell, and ended within 0.03 Å of the higher symmetry of space group Cc."]}, "run_times": {"this_property": ["r²SCAN relaxation in a fixed cell, 9 runs (20 atoms, 150 k-points): from 31 s (4 steps) to 75 s (6 steps) on 16 vCPUs (Intel Xeon), summing to 8.7 min.", "r²SCAN single point with band energies, 3 runs (20 atoms, 32 k-points): from 14 s (bands at 53 k-points) to 36 s (bands at 54 k-points) on 16 vCPUs (Intel Xeon), summing to 76 s.", "Together these used 2.7 vCPU-hours."]}}